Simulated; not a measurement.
{"formula": "Sc4NiGe8", "space_group": "Pmm2", "property": "orbital make-up of the electronic states", "method": {"name": "r²SCAN, with Löwdin's projections of the states", "program": "our DFT code", "known_error": "In our tests on 61 crystals, our DFT code and VASP agreed within 0.05 eV on a centre and 1 point on a share nine times in ten, but another choice of orbitals often changes a share by 10 to 60% of itself, and typically moves a centre by 0.1 eV, or by 0.3 for an early metal's d and 0.7 for a metal's p."}, "notes": ["Our DFT code projects the states on free atoms' orbitals, made orthogonal by Löwdin's method, and our own script averages over energy, so counts and shares are approximate.", "A shell's centre is the mean energy of the middle 80% of its filled states, over all its element's atoms, and its marks are the means around their 10% and 90% points. Its count includes its share of the bonds, so a formally empty shell has one too.", "Energies are from the Fermi level, and states are counted down to −12 eV, or −17 for Sc 3d, Ge 4s and Ge 4p. A shell may have gaps between its marks, so its centre is a mean and needn't be a level. Weight in a distant band can pull a mark far out, and the centre too.", "Densities of states are of both spins, and are converged to about 5%, except beside narrow peaks and in dips. Those at the Fermi level are averaged over about 0.1 eV, so beside a steep edge they take in its tail.", "The rest of the states lies in shells that aren't named, such as most elements' outer s, or in no orbital, as between the atoms. Most metals' empty p shells aren't projected on, so their neighbours' counts and shares take in part of that weight.", "The d shell of Sc is wide enough to take in part of the neighbours' states, so its weight in the filled states and at the Fermi level can be too high."], "structure": {"cell": {"a": 3.837, "b": 3.895, "c": 15.458}, "sites": [["Sc", "1a", 0, 0, 0], ["Sc", "1b", 0, 0.5, 0.4901], ["Sc", "1c", 0.5, 0, 0.2047], ["Sc", "1d", 0.5, 0.5, 0.7025], ["Ni", "1a", 0, 0, 0.7823], ["Ge", "1a", 0, 0, 0.3491], ["Ge", "1a", 0, 0, 0.6368], ["Ge", "1b", 0, 0.5, 0.1607], ["Ge", "1b", 0, 0.5, 0.8635], ["Ge", "1c", 0.5, 0, 0.5327], ["Ge", "1c", 0.5, 0, 0.8649], ["Ge", "1d", 0.5, 0.5, 0.0533], ["Ge", "1d", 0.5, 0.5, 0.3448]], "relaxed_in": "r²SCAN", "starting_structure": "a calculated one from the Alexandria database"}, "values": {"filled_shells": {"Sc 3d": {"electrons_per_atom": 1.9, "centre_eV": -2.08, "lower_mark_eV": -7.0, "upper_mark_eV": -0.4}, "Ni 3d": {"electrons_per_atom": 8.9, "centre_eV": -2.62, "lower_mark_eV": -4.3, "upper_mark_eV": -1.1}, "Ge 4s": {"electrons_per_atom": 1.4, "centre_eV": -8.65, "lower_mark_eV": -11.5, "upper_mark_eV": -3.6}, "Ge 4p": {"electrons_per_atom": 2.9, "centre_eV": -3.35, "lower_mark_eV": -8.3, "upper_mark_eV": -0.9}}, "states_at_the_fermi_level_per_eV_per_atom": 0.28, "mean_states_per_eV_per_atom_in_ranges_from_the_fermi_level": {"−1.5 to 0 eV": 0.53, "−0.3 to 0 eV": 0.33, "0 to 0.3 eV": 0.35, "0 to 1.5 eV": 0.34}, "shares_at_the_fermi_level_percent": {"Sc 3d": 43, "Ge 4p": 41, "Ni 3d": 8, "Ge 4s": 5, "the rest": 3}, "states_at_the_fermi_level_per_eV_per_atom_of_its_element": {"Sc 3d": 0.39, "Ni 3d": 0.29, "Ge 4s": 0.024, "Ge 4p": 0.18}}, "ground_state": {"method": "r²SCAN", "program": "our DFT code", "energy_above_hull_meV_per_atom": 36, "magnetic_order": "none"}, "notes_on_the_results": {"notes": ["Within 1.5 eV of the Fermi level the density of states, per eV and atom and averaged over about 0.1 eV, is highest (0.65) at −0.95 eV. Within 1.5 eV of the Fermi level it is lowest (0.24) at +0.95 eV."]}, "run_times": {"this_property": ["Our DFT code, r²SCAN single point with density of states (13 atoms, 243 k-points, 1,445-point k-mesh for the density of states): 75 s on 16 vCPUs (AMD EPYC)."]}}